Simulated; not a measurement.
{"formula": "ScNiSn", "space_group": "P-62m", "property": "dilute substitutional solute", "of": {"solute": "Mn"}, "method": {"name": "r²SCAN supercell, relaxed in a fixed cell and corrected for its strain", "program": "dft", "known_error": "In pure non-magnetic metals, plain r²SCAN missed 22 measured heats of solution by 0.13 eV on average and up to 0.5, 32 changes of volume by 0.6 Å³ and up to 3.8, with transition metals' the worst, and 18 bindings with a vacancy by 0.07 eV and up to 0.2, and all three heats at saturation were 0.3 to 0.7 eV too high; no compound was checked."}, "notes": ["One atom of Mn took the place of one of Sc or Sn or Ni in a supercell of 54 atoms that repeats every 10.1 Å, and the atoms were relaxed in the fixed cell. Each of four unlike sites was calculated.", "An element's sites are numbered in the order in which the structure lists them.", "The values leave out spin–orbit coupling."], "structure": {"cell": {"a": 7.188, "c": 3.529}, "sites": [["Sc", "3f", 0.396, 0, 0], ["Ni", "1a", 0, 0, 0], ["Ni", "2d", "1/3", "2/3", 0.5], ["Sn", "3g", 0.7297, 0, 0.5]], "relaxed_in": "r²SCAN", "starting_structure": "a calculated one from the Materials Project"}, "values": {"replaces": "Sc", "heat_of_solution_from_its_element_eV": 0.36, "chemical_potential_of_the_replaced_atom_for_that_heat_from_its_element_eV": -1.41, "heat_of_solution_at_saturation_eV": 0.47, "change_of_volume_Å3_per_solute_atom": -4.0, "solute_moment_μB": 4.1}, "ground_state": {"method": "r²SCAN", "program": "dft", "energy_above_hull_meV_per_atom": 0, "magnetic_order": "none"}, "notes_on_the_results": {"notes": ["Its heat of solution on Sc is 0.36 eV, counted from antiferromagnetic δ-Mn (space group Im-3m, lower in r²SCAN than its usual form). That is for the growth of the host that favours the solute most, with a chemical potential, counted from the element at 0 K, of −1.41 eV for Sc, in equilibrium with elemental Sn and solid Sc₃Ni₄Sn₃ from our own calculations. The heat would be 0.52 eV on Sn, 0.64 eV on Ni1 and 0.68 eV on Ni2, in the growth that favours each. So those differences needn't be site preferences. The Mn prefers the site of Sc to that of Ni1 by 0.30 eV where the host is grown poorest in Sc, the site of Sn to that of Ni1 by 0.14 eV where it is poorest in Sn, and the site of Sc to that of Ni1 by 0.25 eV where it is poorest in Ni. At saturation the heat on Sc is 0.47 eV, with chemical potentials, counted from the elements at 0 K, of −0.10 eV for Mn and −1.41 eV for Sc, in equilibrium with solid Sc₃Ni₄Sn₃ from our own calculations, solid Mn₃Sn₂ from the Materials Project and solid ScSn₂ from the Materials Project. That heat depends on how stable solid Sc₃Ni₄Sn₃ really is, for which only a predicted structure was used. The higher the heat at saturation, the less dissolves.", "With the Mn on Sc, relaxing moves the nearest atoms: 5 Ni by between 0.14 Å inwards and 0.12 Å outwards; 6 Sn by 0.04 Å inwards on average. The Mn ends 0.09 Å off the site, and as nearest neighbours has 5 Ni at 2.74 to 2.93 Å and 6 Sn at 2.95 to 3.05 Å. By the cell's stress and the host's bulk modulus, each atom of Mn would shrink the crystal by 4.0 Å³, or 23% of a mean atom's volume. The solute is set against the supercell relaxed without it, which lies 0.08 eV under the undistorted crystal. The Mn has a moment of 4.13 μB. A real solute's may fluctuate or be screened, which this calculation can't show, and its size and heat depend on it. The cell has a net moment of 4.32 μB, along the solute's. The host's largest moments, up to 0.12 μB, are on 2 Ni at 2.8 Å from the solute's site.", "On Sn the Mn would change the volume by −3.8 Å³, has a moment of 3.95 μB, and has 4 Ni at 2.59 to 2.67 Å and 6 Sc at 2.96 to 3.04 Å. On Ni1 it would change the volume by +7.0 Å³, has a moment of 3.25 μB, and has 6 Sn at 2.69 Å and 3 Sc at 2.90 Å. On Ni2 it would change the volume by +8.0 Å³, has a moment of 3.78 μB, and has 3 Sn at 2.72 Å, 6 Sc at 2.83 to 3.04 Å and 1 Ni at 2.85 Å.", "No site between the atoms was calculated. Each cell was relaxed again after the Mn had been pushed 0.3 Å off its place, so that no symmetry could hold it. That lowered the cell's energy by 0.05 eV for the lone Mn on Sc and 0.09 eV for the lone Mn on Ni1, and the results above are for those forms. A lower form may still have been missed. Zero-point motion and the entropy of vibrations are left out."]}, "run_times": {"this_property": ["Choice of a supercell: 2 s on 16 vCPUs (Intel Xeon).", "r²SCAN single point, 18 runs: from 38 s (9 atoms, 1,050 k-points) to 12 min (54 atoms, 175 k-points, spin-polarised) on 16 vCPUs, summing to 70 min.", "r²SCAN relaxation in a fixed cell, 18 runs (54 atoms, 3×3×3 k-mesh): from 58 s (6 steps) to 6.9 min (spin-polarised, 8 steps) on 16 vCPUs, summing to 48 min.", "Together these used 32 vCPU-hours.", "Its runs, timed or not, include those on the perfect crystal, but not any shared ones behind its elements' energies and its competing phases."]}}